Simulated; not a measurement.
{"formula": "CuCrTiS4", "space_group": "P2/m", "property": "plasma frequency and Fermi velocity", "method": {"name": "r²SCAN", "program": "The DFT code and BoltzTraP2 26.3.1", "known_error": "In our tests on 28 metals, its plasma frequencies missed the measured ones by 13% in the median and were mostly too high, most of all in the magnets Fe and FeSn, at 1.7 and 2.6 times the measured."}, "notes": ["These are the figures of the magnetic order that is given, and can change much with that order.", "The remaining notes are on the crystal's structure and ground state.", "r²SCAN can give a metal moments that are too large, or that the real one lacks, and can choose the wrong order."], "caution": "Some of these results are doubtful; see the notes after them.", "values": {"plasma_frequency_eV": null, "rms_fermi_velocity_1e5_m_per_s": null, "resistivity_times_mean_free_path_1e-16_ohm_m2": null}, "structure": {"cell": {"a": 5.94, "b": 3.458, "c": 11.481, "beta": 89.92}, "sites": [["Cu", "1a", 0, 0, 0], ["Cu", "1h", 0.5, 0.5, 0.5], ["Cr", "2m", 0.0102, 0, 0.744], ["Ti", "2n", 0.4769, 0.5, 0.7554], ["S", "2m", 0.3274, 0, 0.878], ["S", "2m", 0.3344, 0, 0.3665], ["S", "2n", 0.1602, 0.5, 0.1369], ["S", "2n", 0.1691, 0.5, 0.6249]], "relaxed_in": "r²SCAN", "starting_structure": "a calculated one from the Materials Project"}, "ground_state": {"method": "r²SCAN", "program": "dft", "energy_above_hull_meV_per_atom": 81, "magnetic_order": "antiferromagnetic"}, "notes_on_the_results": {"notes": ["BoltzTraP2 interpolated the bands from 2380 irreducible k-points. The sums over the Fermi surface are at 300 K, without spin–orbit coupling. The plasma frequency is Drude's, unscreened. All electrons are taken to have one mean free path λ, which isn't calculated. Correlations that make electrons heavier are left out. The figures below failed a check, so they are only a guide, and aren't given as values.", "The plasma frequency is 0.45 eV at 9° from [10−1], 0.37 along b and 0.09 at 27° from [101], with a root mean square of 0.34. The root-mean-square velocity is 2.21 × 10⁵ m/s. On their own k-mesh, these sums have 0.015 states per eV and atom at the Fermi level.", "The resistivity times λ is 588 × 10⁻¹⁶ Ω m² at 7° from [10−1], 887 along b and 8300 at 28° from [101], with a harmonic mean of 1000. A product of over 999 isn't given as a value, since it is only rough, and the k-mesh's noise can make it far too low.", "With under 0.02 states per eV and atom at the Fermi level the sums are unsure, since the k-meshes may miss or misjudge such small pockets of carriers. The valence and conduction bands overlap by next to nothing, if at all, so the number of carriers depends strongly on the temperature.", "A plasma frequency under 0.2 eV may be mostly the k-mesh's noise.", "The remaining notes are on the crystal's structure and ground state.", "The crystal lies 81 meV per atom above another structure of this formula, one from the Materials Project in space group Imma.", "The ground state's bands, in r²SCAN, touch or overlap only slightly, and that functional can close a real gap."]}, "run_times": {"this_property": ["r²SCAN single point with band energies, 18 runs (28 atoms, 224 k-points, spin-polarised): from 68 s (bands at 52 k-points) to 4.3 min (bands at 320 k-points) on 16 vCPUs, summing to 48 min.", "BoltzTraP2, band interpolation and Boltzmann transport, 5 runs (28 atoms, 18 bands): from 3 s (52 irreducible k-points) to 37 s (2,380 irreducible k-points) on 4 vCPUs (AMD EPYC), summing to 57 s.", "Together these used 13 vCPU-hours."]}}